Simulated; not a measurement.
{"formula": "Fr2TlAs", "space_group": "Amm2", "property": "refractive index and optical absorption", "method": {"name": "r²SCAN+rVV10 by independent particles, moved to HSE06's gap, without excitons, local fields, phonons or spin–orbit coupling", "program": "dft", "known_error": "In our tests on 54 crystals with direct gaps over 1.2 eV, it missed the refractive index measured below the gap by 3% on average, while Abbe numbers were about a quarter too high, and absorption near the edge was often only half the measured."}, "notes": ["If p, d or f levels of Tl form a band edge, spin–orbit coupling mixes them, which can brighten a weak or forbidden transition, though not one that parity forbids.", "Coordinates of k are in the reciprocal axes of the conventional cell.", "The remaining notes are on the crystal's structure and ground state.", "Nearly all the compounds of Fr from which the hull is built are copies of like elements' compounds, so a missing competing phase is likelier than usual."], "caution": "Some of these results are doubtful; see the notes after them.", "structure": {"cell": {"a": 4.435, "b": 5.745, "c": 13.928}, "sites": [["Fr", "2a", 0, 0, 0], ["Fr", "2b", 0.5, 0, 0.3033], ["Tl", "2a", 0, 0, 0.7012], ["As", "2b", 0.5, 0, 0.5795]], "relaxed_in": "r²SCAN+rVV10", "starting_structure": "a guess, made by putting other elements into another crystal's structure, with its cell estimated from like compounds, by learned potentials and a fit to DFT's volumes"}, "values": {"refractive_index_at_long_wavelengths": 3.36, "electronic_permittivity": 11.3, "refractive_index_at_589_nm": 2.81, "refractive_index_at_589_nm_by_polarisation": {"along a": 2.92, "along b": 2.51, "along c": 3.02}, "birefringence_at_long_wavelengths": 0.83, "birefringence_at_589_nm": 0.515, "abbe_number": null, "onset_of_direct_absorption_at_1_per_μm_eV": 0.51, "onset_above_band_gap_eV": 0.02, "onset_of_direct_absorption_at_10_per_μm_eV": 1.33, "direct_absorption_at_589_nm_per_μm": 25, "efficiency_of_an_ideal_solar_cell_0.5_μm_thick_by_direct_absorption_percent": 14.2}, "ground_state": {"method": "r²SCAN+rVV10", "program": "dft", "energy_above_hull_meV_per_atom": 8, "magnetic_order": "none"}, "notes_on_the_results": {"notes": ["Every transition is moved up by 0.16 eV, which makes the least direct gap 0.51 eV, as in HSE06. That is also its band gap, to within 0.02 eV.", "The transition across r²SCAN+rVV10's least direct gap, at a point near k = (0, 0.56, 0), is weak: its Kane energy 2|p|²/m is 0.32 eV, as a mean over polarisations (0.00 along a, 0.41 along b and 0.55 along c). The first transition at that point whose mean Kane energy is 1 eV or more lies 2.39 eV higher.", "The polarisations' onsets lie close together: their spread, from where one reaches 1 per μm to where all do, is 0.07 eV.", "Up to 8 eV, the mean ε₂, smoothed by 0.1 eV, has 5 peaks, of which the lowest in energy and the most prominent are 5.6 at 0.7 eV, 10 at 1.6 eV, 7.6 at 4.0 eV and 4.6 at 7.0 eV.", "Light of 589 nm lies above the direct gap, so the index there is the real part of a complex one, which we haven't tested and which can change fast with the wavelength. The mean index doesn't rise from 656 nm to 486, where it is 2.85 and 2.59, so it has no Abbe number.", "Sunlight (AM1.5G) offers 66.8 mA/cm² above the band gap of 0.49 eV, of which a film 500 nm thick on a mirror, with no reflection at its front, absorbs 65.8. With only the radiative loss of a perfect absorber with that gap, a film's efficiency would be 14.2%.", "Spin–orbit coupling, which is left out, narrows the least direct gap by 0.13 eV, and may move the onsets by as much.", "The onsets share the error of HSE06's gap. In our tests on 27 semiconductors to which it gave under 1 eV, HSE06 missed the measured gap by 0.2 eV on average.", "The remaining notes are on the crystal's structure and ground state.", "In r²SCAN+rVV10, a gap as narrow as this crystal's is often half the real one, or less."]}, "run_times": {"this_property": ["HSE06 single point with band energies (4 atoms, 90 k-points, bands at 10 k-points): 22 s on 16 vCPUs (Intel Xeon).", "r²SCAN+rVV10 single point with independent-particle optics, 2 runs (4 atoms, 200 k-points): 26 s (1 k-point for the optics, 7 empty bands) and 4.0 min (30 empty bands, k·p interpolation between the k-points) on 4 vCPUs (AMD EPYC).", "Together these used 23 vCPU-minutes."]}}